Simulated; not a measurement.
{"material": "amorphous Ge₁₁Se₈₁S₈", "nominal_atomic_percent": {"Ge": 11.0, "S": 8.0, "Se": 81.0}, "how_its_cells_were_made": "A learned potential (a NEP) cooled 6 melts of about 100 atoms (starting temperature 1200 K) at 0.7 K/ps, under 0.3 GPa, and another, PET-MAD, annealed them. VASP, in r²SCAN+rVV10 without spin, then relaxed each glass's atoms and volume at 0 K. The melts were cooled under a load, which was chosen to bring six trial glasses near their measured densities. So fast a quench leaves more disorder than a real glass has, and the composition may really crystallise or unmix.", "cell": "Number 6 of 6. One cell's values scatter about the glass's.", "atoms_in_the_cell": {"Ge": 11, "S": 8, "Se": 81}, "structure": {"method": "A learned potential's quench, last relaxed in r²SCAN+rVV10 by our DFT code.", "cubic_cell_side_angstrom": 14.608, "positions_angstrom": {"Ge": [[6.92, 8.27, 5.17], [8.63, 0.75, 11.2], [3.29, 8.6, 5.37], [0.31, 14.37, 1.46], [2.54, 7.66, 2.59], [12.76, 5.82, 11.84], [6.44, 13.09, 9.32], [6.2, 10.17, 9.95], [7.01, 8.4, 2.17], [1.68, 13.07, 13.25], [10.43, 3.46, 12.3]], "S": [[1.24, 8.09, 8.02], [2.08, 5.05, 9.16], [6.38, 6.78, 3.58], [9.47, 5.39, 11.63], [3.49, 9.56, 3.36], [8.5, 4.64, 7.76], [6.67, 1.81, 11.26], [6.5, 11.25, 7.99]], "Se": [[8.98, 7.95, 6.34], [10.77, 7.0, 12.4], [0.43, 8.06, 1.58], [6.78, 2.32, 5.52], [12.24, 5.51, 4.53], [8.73, 13.48, 9.76], [6.61, 14.51, 2.83], [9.96, 11.78, 1.08], [12.77, 4.95, 9.64], [2.33, 2.47, 0.84], [2.51, 12.43, 4.26], [2.46, 6.48, 4.65], [5.15, 0.27, 8.45], [9.19, 4.47, 2.86], [5.34, 12.77, 1.92], [6.6, 2.08, 9.06], [3.35, 12.59, 7.8], [13.07, 14.1, 10.89], [14.53, 7.05, 12.81], [5.19, 8.3, 6.78], [8.04, 10.8, 0.08], [12.86, 14.39, 5.75], [12.5, 10.03, 13.87], [8.38, 9.41, 10.54], [11.34, 10.37, 7.4], [2.56, 0.38, 1.96], [8.83, 12.59, 5.74], [3.49, 5.15, 7.49], [13.31, 1.25, 2.36], [9.27, 0.13, 6.59], [4.06, 6.75, 0.97], [14.4, 1.37, 10.42], [6.04, 1.62, 1.22], [12.42, 2.06, 6.35], [13.03, 9.83, 11.61], [14.42, 6.73, 6.98], [5.59, 3.68, 2.06], [3.36, 4.2, 10.78], [3.26, 5.66, 12.61], [7.06, 4.55, 6.0], [11.53, 4.23, 2.72], [9.14, 7.84, 1.25], [14.43, 2.7, 7.22], [1.2, 3.25, 5.31], [11.5, 12.22, 14.02], [7.25, 10.15, 3.76], [1.19, 5.22, 13.62], [12.0, 14.35, 3.57], [8.23, 6.74, 8.25], [2.07, 0.81, 10.06], [10.27, 2.2, 10.3], [14.02, 8.82, 3.59], [11.98, 7.73, 3.72], [14.59, 0.03, 13.74], [6.09, 6.83, 11.22], [5.32, 8.66, 0.48], [7.45, 8.33, 12.42], [1.47, 12.1, 11.06], [8.95, 1.61, 4.77], [3.77, 14.2, 13.18], [9.26, 0.21, 13.42], [3.21, 3.03, 6.46], [3.03, 1.55, 12.1], [0.06, 12.03, 1.86], [1.83, 11.44, 0.41], [6.35, 12.43, 14.43], [2.03, 0.05, 4.98], [12.44, 6.81, 8.24], [1.61, 9.75, 6.64], [3.17, 3.84, 2.49], [10.77, 11.32, 5.32], [12.65, 3.76, 13.01], [4.34, 12.09, 5.66], [12.28, 13.59, 8.74], [9.18, 2.48, 14.08], [8.67, 5.58, 0.85], [0.79, 9.94, 11.55], [4.59, 8.43, 10.34], [5.39, 12.01, 11.17], [13.26, 11.55, 8.01], [1.45, 13.86, 7.16]]}}, "density": {"method": "The volume that VASP's r²SCAN+rVV10 gave after the learned potential's quench.", "known_error": "It was about 4% under the measured density in 32 chalcogenide glasses and films.", "g_per_cm3": 3.97}, "thermal_conductivity": {"method": "Calculated by the harmonic theory of Allen and Feldman, in r²SCAN+rVV10 without spin, by our plane-wave PAW DFT code. That relaxed the cell's atoms again at its volume, to 0.003 eV/Å, and found its force constants by perturbation theory, at 300 eV and Γ. They were interpolated to 4×4×4 wavevectors, with the long-ranged forces of the Born charges. A mode's diffusivity sums its couplings to the others by the heat flux, and we gave that sum's delta function a Gaussian's standard deviation of 0.38 meV, which is four spacings of the lower half of the modes. The modes have Bose–Einstein statistics, and the structure is frozen at every temperature. Anharmonicity, the long free paths of sound waves, any electrons' heat and a film's interfaces are left out.", "known_error": "It usually reads low, and it failed its check on changes. For about 35 chalcogenide glasses and films at room temperature, it gave a median of about 0.75 of the measured value, and 0.6 to 1.15 for eight in ten. Most bulk selenides read about 0.7, as did Ge₂Sb₂Te₅, the best-measured film, while one laboratory's films and two Te-rich glasses mostly read high. It followed the changes among bulk Ge–Ga–Se glasses, but among like tellurides it did worse than assuming none. Other temperatures are unchecked, and many such glasses soften or crystallise below 600 K.", "at_300_k_w_per_m_k": 0.117, "along_x_y_and_z_at_300_k_w_per_m_k": [0.116, 0.112, 0.122], "by_temperature_w_per_m_k": {"100 K": 0.108, "150 K": 0.113, "200 K": 0.115, "250 K": 0.116, "300 K": 0.117, "400 K": 0.117, "500 K": 0.118, "600 K": 0.118}}, "dielectric_response": {"method": "Perturbation theory in r²SCAN+rVV10 by our DFT code, on one shifted k-point, with the ions' part from the harmonic modes at Γ. One soft mode can dominate that part in a cell.", "known_error": "These weren't checked against measurements, and defect levels in a quenched cell's gap can inflate them. In 99 chalcogenide cells the electronic constant was a median 6% above that of a method in VASP, and the static one 9%.", "electronic_dielectric_constant": 6.32, "static_dielectric_constant": 7.56, "mean_born_charges_e": {"Ge": 2.33, "S": -0.86, "Se": -0.23}}, "run_times": ["r²SCAN+rVV10 relaxation, perturbation theory with a field and Allen–Feldman sums in our DFT code (100 atoms): 1,111 s on 16 vCPUs (AMD EPYC)."]}